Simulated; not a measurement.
{"series": "Responses to fields and strains: GaN with 2 Li on cation sites and 4 X on cation sites, in a cell of 48 formula units, stress-free", "what_changes": "the element X", "about": "These values are gathered from the members' own records, and the series may have further members that aren't given here. A pair of members is compared in the methods that have both. The methods disagree on it if two put it in opposite orders, each by more than any stated margin, and it's otherwise too close to tell if one is within that margin. Signs are counted likewise. A percentage is null where the mean size is within the margin. Agreement between methods doesn't show that they're right.", "quantities": [{"quantity": "the wurtzite phase's static permittivity along c", "methods_and_checks": ["DFT, for one domain at 0 K, from structures that the learned potential PET-MAD proposed. Each functional has its own relaxations. Against measurements, the static permittivity of stress-free cells in r²SCAN+rVV10 had errors of +0 to +1% (2 values) in GaN."], "members": [{"member": "Ti", "r²SCAN+rVV10": 11.59, "r²SCAN": 11.69, "PBEsol": 12.36, "LDA": 11.89, "HSE06": 11.32}, {"member": "Zr", "r²SCAN+rVV10": 11.89, "r²SCAN": 11.97, "PBEsol": 12.61, "LDA": 12.17, "HSE06": 11.61}, {"member": "Hf", "r²SCAN+rVV10": 11.39, "r²SCAN": 11.47, "PBEsol": 12.09, "LDA": 11.63, "HSE06": 11.16}, {"member": "Si", "r²SCAN+rVV10": 10.54, "r²SCAN": 10.63, "PBEsol": 11.2, "LDA": 10.74, "HSE06": 10.32}], "agreement": {"margin": 0.05, "all methods": {"on_each_member's_sign": {"agree": 4, "disagree": 0}, "on_each_pair's_order": {"agree": 6, "disagree": 0}}, "r²SCAN against r²SCAN+rVV10": {"on_each_member's_sign": {"agree": 4, "disagree": 0}, "on_each_pair's_order": {"agree": 6, "disagree": 0}, "mean_difference": 0.0875, "mean_absolute_difference_as_percent_of_the_mean_size": 0.8, "mean_absolute_difference_in_changes_between_members_as_percent_of_their_mean_size": 1.6}, "PBEsol against r²SCAN+rVV10": {"on_each_member's_sign": {"agree": 4, "disagree": 0}, "on_each_pair's_order": {"agree": 6, "disagree": 0}, "mean_difference": 0.712, "mean_absolute_difference_as_percent_of_the_mean_size": 6.3, "mean_absolute_difference_in_changes_between_members_as_percent_of_their_mean_size": 8.2}, "LDA against r²SCAN+rVV10": {"on_each_member's_sign": {"agree": 4, "disagree": 0}, "on_each_pair's_order": {"agree": 6, "disagree": 0}, "mean_difference": 0.255, "mean_absolute_difference_as_percent_of_the_mean_size": 2.2, "mean_absolute_difference_in_changes_between_members_as_percent_of_their_mean_size": 8.0}, "HSE06 against r²SCAN+rVV10": {"on_each_member's_sign": {"agree": 4, "disagree": 0}, "on_each_pair's_order": {"agree": 6, "disagree": 0}, "mean_difference": -0.25, "mean_absolute_difference_as_percent_of_the_mean_size": 2.2, "mean_absolute_difference_in_changes_between_members_as_percent_of_their_mean_size": 5.2}}}, {"quantity": "the wurtzite phase's e33, in C/m²", "methods_and_checks": ["DFT, for one domain at 0 K, from structures that the learned potential PET-MAD proposed. Each functional has its own relaxations. This quantity wasn't checked against measurements in GaN."], "members": [{"member": "Ti", "r²SCAN+rVV10": 0.83, "r²SCAN": 0.76, "PBEsol": 0.81, "LDA": 0.87, "HSE06": 0.79}, {"member": "Zr", "r²SCAN+rVV10": 1.09, "r²SCAN": 1.01, "PBEsol": 1.06, "LDA": 1.14, "HSE06": 1.06}, {"member": "Hf", "r²SCAN+rVV10": 1.02, "r²SCAN": 0.95, "PBEsol": 0.98, "LDA": 1.05, "HSE06": 1.0}, {"member": "Si", "r²SCAN+rVV10": 0.8, "r²SCAN": 0.74, "PBEsol": 0.77, "LDA": 0.83, "HSE06": 0.79}], "agreement": {"margin": 0.015, "all methods": {"on_each_member's_sign": {"agree": 4, "disagree": 0}, "on_each_pair's_order": {"agree": 5, "disagree": 0, "too_close_to_tell": 1}}, "r²SCAN against r²SCAN+rVV10": {"on_each_member's_sign": {"agree": 4, "disagree": 0}, "on_each_pair's_order": {"agree": 6, "disagree": 0}, "mean_difference": -0.07, "mean_absolute_difference_as_percent_of_the_mean_size": 7.5, "mean_absolute_difference_in_changes_between_members_as_percent_of_their_mean_size": 5.7}, "PBEsol against r²SCAN+rVV10": {"on_each_member's_sign": {"agree": 4, "disagree": 0}, "on_each_pair's_order": {"agree": 6, "disagree": 0}, "mean_difference": -0.03, "mean_absolute_difference_as_percent_of_the_mean_size": 3.2, "mean_absolute_difference_in_changes_between_members_as_percent_of_their_mean_size": 5.7}, "LDA against r²SCAN+rVV10": {"on_each_member's_sign": {"agree": 4, "disagree": 0}, "on_each_pair's_order": {"agree": 6, "disagree": 0}, "mean_difference": 0.0375, "mean_absolute_difference_as_percent_of_the_mean_size": 4.0, "mean_absolute_difference_in_changes_between_members_as_percent_of_their_mean_size": 6.6}, "HSE06 against r²SCAN+rVV10": {"on_each_member's_sign": {"agree": 4, "disagree": 0}, "on_each_pair's_order": {"agree": 5, "disagree": 0, "too_close_to_tell": 1}, "mean_difference": -0.025, "mean_absolute_difference_as_percent_of_the_mean_size": 2.7, "mean_absolute_difference_in_changes_between_members_as_percent_of_their_mean_size": 9.4}}}, {"quantity": "the wurtzite phase's d33 with its plane clamped, in pm/V", "methods_and_checks": ["DFT, for one domain at 0 K, from structures that the learned potential PET-MAD proposed. Each functional has its own relaxations. This quantity wasn't checked against measurements in GaN."], "members": [{"member": "Ti", "r²SCAN+rVV10": 2.34, "r²SCAN": 2.17, "PBEsol": 2.41, "LDA": 2.44, "HSE06": 2.24}, {"member": "Zr", "r²SCAN+rVV10": 3.29, "r²SCAN": 3.09, "PBEsol": 3.4, "LDA": 3.45, "HSE06": 3.22}, {"member": "Hf", "r²SCAN+rVV10": 3.04, "r²SCAN": 2.84, "PBEsol": 3.1, "LDA": 3.11, "HSE06": 3.02}, {"member": "Si", "r²SCAN+rVV10": 2.03, "r²SCAN": 1.9, "PBEsol": 2.07, "LDA": 2.09, "HSE06": 2.01}], "agreement": {"margin": 0.05, "all methods": {"on_each_member's_sign": {"agree": 4, "disagree": 0}, "on_each_pair's_order": {"agree": 6, "disagree": 0}}, "r²SCAN against r²SCAN+rVV10": {"on_each_member's_sign": {"agree": 4, "disagree": 0}, "on_each_pair's_order": {"agree": 6, "disagree": 0}, "mean_difference": -0.175, "mean_absolute_difference_as_percent_of_the_mean_size": 6.5, "mean_absolute_difference_in_changes_between_members_as_percent_of_their_mean_size": 5.4}, "PBEsol against r²SCAN+rVV10": {"on_each_member's_sign": {"agree": 4, "disagree": 0}, "on_each_pair's_order": {"agree": 6, "disagree": 0}, "mean_difference": 0.07, "mean_absolute_difference_as_percent_of_the_mean_size": 2.6, "mean_absolute_difference_in_changes_between_members_as_percent_of_their_mean_size": 4.9}, "LDA against r²SCAN+rVV10": {"on_each_member's_sign": {"agree": 4, "disagree": 0}, "on_each_pair's_order": {"agree": 6, "disagree": 0}, "mean_difference": 0.0975, "mean_absolute_difference_as_percent_of_the_mean_size": 3.6, "mean_absolute_difference_in_changes_between_members_as_percent_of_their_mean_size": 7.4}, "HSE06 against r²SCAN+rVV10": {"on_each_member's_sign": {"agree": 4, "disagree": 0}, "on_each_pair's_order": {"agree": 6, "disagree": 0}, "mean_difference": -0.0525, "mean_absolute_difference_as_percent_of_the_mean_size": 2.0, "mean_absolute_difference_in_changes_between_members_as_percent_of_their_mean_size": 6.5}}}, {"quantity": "the wurtzite phase's thickness coupling kt², in %", "methods_and_checks": ["DFT, for one domain at 0 K, from structures that the learned potential PET-MAD proposed. Each functional has its own relaxations. This quantity wasn't checked against measurements in GaN."], "members": [{"member": "Ti", "r²SCAN+rVV10": 1.9, "r²SCAN": 1.6, "PBEsol": 1.7, "LDA": 2.0, "HSE06": 1.7}, {"member": "Zr", "r²SCAN+rVV10": 3.3, "r²SCAN": 2.9, "PBEsol": 3.1, "LDA": 3.5, "HSE06": 3.2}, {"member": "Hf", "r²SCAN+rVV10": 3.0, "r²SCAN": 2.6, "PBEsol": 2.8, "LDA": 3.1, "HSE06": 3.0}, {"member": "Si", "r²SCAN+rVV10": 1.7, "r²SCAN": 1.5, "PBEsol": 1.6, "LDA": 1.8, "HSE06": 1.7}], "agreement": {"margin": 0.15, "all methods": {"on_each_member's_sign": {"agree": 4, "disagree": 0}, "on_each_pair's_order": {"agree": 5, "disagree": 0, "too_close_to_tell": 1}}, "r²SCAN against r²SCAN+rVV10": {"on_each_member's_sign": {"agree": 4, "disagree": 0}, "on_each_pair's_order": {"agree": 5, "disagree": 0, "too_close_to_tell": 1}, "mean_difference": -0.325, "mean_absolute_difference_as_percent_of_the_mean_size": 13.1, "mean_absolute_difference_in_changes_between_members_as_percent_of_their_mean_size": 11.9}, "PBEsol against r²SCAN+rVV10": {"on_each_member's_sign": {"agree": 4, "disagree": 0}, "on_each_pair's_order": {"agree": 5, "disagree": 0, "too_close_to_tell": 1}, "mean_difference": -0.175, "mean_absolute_difference_as_percent_of_the_mean_size": 7.1, "mean_absolute_difference_in_changes_between_members_as_percent_of_their_mean_size": 5.1}, "LDA against r²SCAN+rVV10": {"on_each_member's_sign": {"agree": 4, "disagree": 0}, "on_each_pair's_order": {"agree": 6, "disagree": 0}, "mean_difference": 0.125, "mean_absolute_difference_as_percent_of_the_mean_size": 5.1, "mean_absolute_difference_in_changes_between_members_as_percent_of_their_mean_size": 5.1}, "HSE06 against r²SCAN+rVV10": {"on_each_member's_sign": {"agree": 4, "disagree": 0}, "on_each_pair's_order": {"agree": 5, "disagree": 0, "too_close_to_tell": 1}, "mean_difference": -0.075, "mean_absolute_difference_as_percent_of_the_mean_size": 3.0, "mean_absolute_difference_in_changes_between_members_as_percent_of_their_mean_size": 11.9}}}, {"quantity": "the wurtzite phase's C33, in GPa", "methods_and_checks": ["DFT, for one domain at 0 K, from structures that the learned potential PET-MAD proposed. Each functional has its own relaxations. Against measurements, the stiffness of stress-free cells in r²SCAN+rVV10 had errors of −2 to +5% (5 values) in GaN."], "members": [{"member": "Ti", "r²SCAN+rVV10": 355.0, "r²SCAN": 351.0, "PBEsol": 334.0, "LDA": 357.0, "HSE06": 354.0}, {"member": "Zr", "r²SCAN+rVV10": 330.0, "r²SCAN": 327.0, "PBEsol": 311.0, "LDA": 331.0, "HSE06": 328.0}, {"member": "Hf", "r²SCAN+rVV10": 336.0, "r²SCAN": 333.0, "PBEsol": 317.0, "LDA": 338.0, "HSE06": 333.0}, {"member": "Si", "r²SCAN+rVV10": 395.0, "r²SCAN": 391.0, "PBEsol": 373.0, "LDA": 399.0, "HSE06": 392.0}], "agreement": {"margin": 1.5, "all methods": {"on_each_member's_sign": {"agree": 4, "disagree": 0}, "on_each_pair's_order": {"agree": 6, "disagree": 0}}, "r²SCAN against r²SCAN+rVV10": {"on_each_member's_sign": {"agree": 4, "disagree": 0}, "on_each_pair's_order": {"agree": 6, "disagree": 0}, "mean_difference": -3.5, "mean_absolute_difference_as_percent_of_the_mean_size": 1.0, "mean_absolute_difference_in_changes_between_members_as_percent_of_their_mean_size": 1.9}, "PBEsol against r²SCAN+rVV10": {"on_each_member's_sign": {"agree": 4, "disagree": 0}, "on_each_pair's_order": {"agree": 6, "disagree": 0}, "mean_difference": -20.2, "mean_absolute_difference_as_percent_of_the_mean_size": 5.7, "mean_absolute_difference_in_changes_between_members_as_percent_of_their_mean_size": 5.1}, "LDA against r²SCAN+rVV10": {"on_each_member's_sign": {"agree": 4, "disagree": 0}, "on_each_pair's_order": {"agree": 6, "disagree": 0}, "mean_difference": 2.25, "mean_absolute_difference_as_percent_of_the_mean_size": 0.6, "mean_absolute_difference_in_changes_between_members_as_percent_of_their_mean_size": 4.2}, "HSE06 against r²SCAN+rVV10": {"on_each_member's_sign": {"agree": 4, "disagree": 0}, "on_each_pair's_order": {"agree": 6, "disagree": 0}, "mean_difference": -2.25, "mean_absolute_difference_as_percent_of_the_mean_size": 0.6, "mean_absolute_difference_in_changes_between_members_as_percent_of_their_mean_size": 3.3}}}]}